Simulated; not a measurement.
{"formula": "BaAg2VS4", "space_group": "I222", "property": "lattice thermal conductivity", "of": {"temperature_K": 300}, "method": {"name": "the phonons' Boltzmann equation with three-phonon, four-phonon and isotope scattering but none by electrons or spins, and wave-like tunnelling between branches, on forces from r²SCAN", "program": "The DFT code, phono3py 4.13 and FourPhonon 1.3, with our own scripts for the force constants", "known_error": "In our tests near 300 K, some in PBEsol, crystals that were too anharmonic for this method or had imaginary modes came out at 0.3 to 4 times the measured value."}, "notes": ["The crystal is taken as perfectly ordered, and any mixing of its elements on one kind of site, as in a solid solution, would usually lower the conductivity, and greatly if their masses differ widely.", "The supercells' electrons are smeared by 0.2 eV, which weakens any anomaly that comes from the Fermi surface.", "Wavevectors q are in the reciprocal axes of the conventional cell.", "The remaining notes are on the crystal's structure and ground state.", "Without a U, r²SCAN can turn an insulating sulfide or selenide with moments into a metal, as r²SCAN did GaV₄S₈ in our tests, though most such metals had no gap in HSE06 either.", "r²SCAN can give a metal moments that are too large, or that the real one lacks, and can choose the wrong order."], "caution": "Some of these results are doubtful; see the notes after them.", "values": {"conductivity_W_per_m_K": null}, "structure": {"cell": {"a": 6.6, "b": 7.079, "c": 8.091}, "sites": [["Ag", "4i", 0, 0, 0.3161], ["Ba", "2b", 0.5, 0, 0], ["V", "2d", 0, 0.5, 0], ["S", "8k", 0.1855, 0.3121, 0.8397]], "relaxed_in": "r²SCAN", "starting_structure": "a calculated one from the Alexandria database"}, "ground_state": {"method": "r²SCAN", "program": "dft", "energy_above_hull_meV_per_atom": 26, "magnetic_order": "ferromagnetic", "kind_of_order_is_decided_in_this_method": false}, "notes_on_the_results": {"notes": ["The conductivity isn't settled, since at 300 K the calculated widths of its phonons are on average 11.3% of their frequencies, and we trust this perturbation theory only up to 8%. Without four-phonon scattering, whose calculated rates are unsure once they are so high, the mean width would be 6.3%. The fitted force constants give no imaginary phonon.", "The solution itself came to 0.46 W/(m K), as a mean over directions. That and the figures below may be far off, and count as no values. In our tests, crystals that were too anharmonic mostly came out at 0.4 to 0.9 times their measured conductivities, but CuI at 4 times. The force constants were fitted to the forces in 176 randomly displaced supercells, without the long-range forces of Born charges, which need a gap.", "By direction, the solution came to 0.54 W/(m K) along a, 0.42 along b and 0.43 along c.", "The forces are those of the ferromagnetic state that was calculated, at 0 K. Heat that the spins carry is left out, and so is their scattering of phonons. That scattering would lower the lattice's part, above all where the spins are disordered. In r²SCAN the crystal has no gap, or one of under 0.1 eV. Heat that electrons carry, which is most of a good metal's, is left out, and so is their scattering of phonons. In our test, InAs, InSb and black phosphorus, whose calculated gaps are under 0.1 eV, came within 13% of their measured conductivities. Cu, TiC and θ-TaN came within 15% of the lattice's part in published calculations that have that scattering, but W was 4 times as high. Al was about 2 to 3.5 times as high as published even without it. TiN, HfN, TaC and NbC, which were checked for their high values, were 4 to 9 times as high as published lattice parts.", "The heat capacity is 1.63 MJ/(m³ K). In displacements as large as classical thermal motion's, the cubic forces are 23% of the harmonic ones. The strongest bonds set that figure, which says little of a loosely held atom. Over all the modes, most of which carry little heat, the phonons' widths are on average 11.3% of their frequencies, and would be 6.3% without four-phonon scattering. Four-phonon collisions make 29% of the scattering of those that carry the heat.", "Half of the heat is carried by phonons below 32 cm⁻¹, and nine tenths below 300, in a spectrum that reaches 433 and whose widest gap runs from 338 to 385. Half is carried by free paths of over 2.3 nm, in modes that hold 1.5% of the heat capacity. Half is carried by phonons that are faster than 1.6 km/s, and half by those that live longer than 2.0 ps. These medians follow whichever modes still carry the heat, so more scattering can raise them.", "By frequency, in steps of 50 cm⁻¹ from zero, the shares of the heat are 57, 13, 5, 3, 6, 6, 4 and 1%, with 4% above 400. By branch, counted from the lowest at each wavevector, the first 6 carry 20, 23, 14, 3, 3 and 1%, and the other 18 together 37%.", "These are the 8 modes with the largest shares of the heat on this mesh of 1,458 wavevectors, each with its number of equivalent wavevectors, its frequency, speed and lifetime, and their joint share: branch 1 at q = (0, 0, 1/9), ×2, 8 cm⁻¹, 1.7 km/s, 62 ps, 2.9%; branch 3 at q = (1/9, 0, 0), ×2, 23 cm⁻¹, 3.8 km/s, 7.6 ps, 2.4%; branch 2 at q = (1/9, 1/9, 1/9), ×8, 17 cm⁻¹, 1.9 km/s, 12 ps, 2.4%; branch 3 at q = (0, 0, 1/9), ×2, 16 cm⁻¹, 3.2 km/s, 13 ps, 2.1%; branch 2 at q = (1/9, 0, 1/9), ×4, 15 cm⁻¹, 2.0 km/s, 16 ps, 2.1%; branch 1 at q = (0, 1/9, 1/9), ×4, 13 cm⁻¹, 1.8 km/s, 18 ps, 1.9%; branch 1 at q = (1/9, 0, 0), ×2, 9 cm⁻¹, 1.6 km/s, 32 ps, 1.9%; branch 3 at q = (1/9, 0, 1/9), ×4, 26 cm⁻¹, 3.3 km/s, 4.5 ps, 1.6%. The modes nearest Γ also stand for the longer waves that the mesh misses, so their shares, and those of the lowest frequencies, depend on the mesh. The four-phonon rates are sampled at random, so the lifetime and share of a mode that is scattered mostly that way can be far off.", "It would be 32% higher without four-phonon scattering, the same with one isotope of each element, and the same by relaxation times, which treat every collision as resisting the flow. Tunnelling between modes gives 37% of it, or 0.17 W/(m K), which is left out of the shares of the heat above. Our own correction for the longest sound waves, which phono3py's mesh samples poorly, gives 7% of the conductivity. In grains of 100 nm, whose walls scatter every phonon, it is 0.43 W/(m K), or 93% as much. That includes 0.17 W/(m K) of tunnelling, which was calculated again with the walls' scattering added to the modes' widths. Of the heat in those grains, tunnelling aside, half is carried below 41 cm⁻¹ and nine tenths below 303, and the lowest three branches carry 51%. With tunnelling, the conductivity within such a grain is 0.51 W/(m K) along a, 0.39 along b and 0.39 along c. Tunnelling isn't calculated again for the mean values without four-phonon scattering and with one isotope of each element, but is held at 0.17 W/(m K).", "By the fitted force constants, the lowest optical mode at Γ is 39 cm⁻¹, with 72% of its kinetic energy on Ag and 18% on Ba; and the lowest mode of the waves that double the cell, at the zone-boundary point q = (0, 0, 1), is 29 cm⁻¹, with 88% of its kinetic energy on Ag. Under 40 cm⁻¹ the fit can be off by tens of cm⁻¹, and can hide a weak instability. A mode can be low because its atoms are heavy, so these shares needn't show which atom is held most loosely.", "At 300 K its phonons are strongly damped. Heat then also shifts their frequencies, which is left out, and can change the value by a third or more.", "A separate calculation of its harmonic spectrum, by frozen waves, found no imaginary mode at its own wavevectors.", "The remaining notes are on the crystal's structure and ground state.", "The magnetic order is undecided, since the lowest states are too close to rank with confidence."]}, "run_times": {"this_property": ["Drawing of randomly displaced supercells: 1 s on 4 vCPUs (AMD EPYC).", "r²SCAN single point, 182 runs (spin-polarised): from 22 s (24 atoms, 32 k-points) to 4.9 min (40 atoms, 72 k-points) on 16 vCPUs, summing to 2.3 h.", "phono3py and FourPhonon, phonon Boltzmann transport with three-phonon scattering and randomly sampled four-phonon processes, after a fit of force constants to given forces (8 atoms, 1,458 three-phonon q-points): 7.0 min on 16 vCPUs (AMD EPYC).", "Together these used 39 vCPU-hours."]}}